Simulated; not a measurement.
{"formula": "RbTlGeO3", "space_group": "P-1", "property": "refractive index and optical absorption", "method": {"name": "r²SCAN by independent particles, moved to HSE06's gap, without excitons, local fields, phonons or spin–orbit coupling", "program": "dft", "known_error": "In our tests on 54 crystals with direct gaps over 1.2 eV, it missed the refractive index measured below the gap by 3% on average, while Abbe numbers were about a quarter too high, and absorption near the edge was often only half the measured."}, "notes": ["If p, d or f levels of Tl form a band edge, spin–orbit coupling mixes them, which can brighten a weak or forbidden transition, though not one that parity forbids, and can shrink the spread between polarisations.", "The onsets share the error of HSE06's gap. In our tests on 31 oxides and halides of Zn, Cd, Ga, In, Ge, Sn or Sb, HSE06's gap was nearly always narrower than the measured one, by 0.55 eV on average.", "Coordinates of k are in the reciprocal axes of the conventional cell.", "The remaining notes are on the crystal's structure and ground state.", "The gap in r²SCAN is typically 20 to 30% too narrow, by our tests."], "caution": "Some of these results are doubtful; see the notes after them.", "structure": {"cell": {"a": 6.249, "b": 6.696, "c": 7.623, "alpha": 58.93, "beta": 86.06, "gamma": 66.01}, "sites": [["Rb", "2i", 0.2704, 0.2295, 0.2714], ["Tl", "2i", 0.3767, 0.4003, 0.7451], ["Ge", "2i", 0.01, 0.1069, 0.7981], ["O", "2i", 0.0474, 0.7877, 1.016], ["O", "2i", 0.2495, 0.7549, 0.3729], ["O", "2i", 0.2559, 0.1254, 0.6889]], "relaxed_in": "r²SCAN", "starting_structure": "a calculated one from the Open Quantum Materials Database"}, "values": {"refractive_index_at_long_wavelengths": 1.84, "electronic_permittivity": 3.39, "refractive_index_at_589_nm": 1.89, "refractive_index_at_589_nm_by_polarisation": {"at 25° from b": 1.86, "at 34° from c": 1.89, "at 16° from a": 1.93}, "birefringence_at_long_wavelengths": 0.067, "birefringence_at_589_nm": 0.073, "abbe_number": 22, "onset_of_direct_absorption_at_1_per_μm_eV": 4.18, "onset_above_band_gap_eV": 0.37, "onset_of_direct_absorption_at_10_per_μm_eV": 4.54, "direct_absorption_at_589_nm_per_μm": 0, "efficiency_of_an_ideal_solar_cell_0.5_μm_thick_by_direct_absorption_percent": 0.0}, "ground_state": {"method": "r²SCAN", "program": "dft", "energy_above_hull_meV_per_atom": 27, "magnetic_order": "none"}, "notes_on_the_results": {"notes": ["Every transition is moved up by 0.65 eV, which makes the least direct gap 4.16 eV, as in HSE06. The band gap in HSE06 is 3.81 eV, and without phonons nothing is absorbed between the two.", "The transition across r²SCAN's least direct gap, at the zone-boundary point k = (0, 0.5, 0), is forbidden or nearly so: its Kane energy 2|p|²/m is under 0.01 eV. The first transition at that point whose mean Kane energy is 1 eV or more lies 0.39 eV higher.", "Some polarisation reaches 1 per μm at 4.16 eV, and at 4.28 eV all of them do, a spread of 0.12 eV. The first polarisation lies at 32° from b and the last at 47° from a, 82° apart.", "Up to 11 eV, the mean ε₂, smoothed by 0.1 eV, has a peak of 4.3 at 6.1 eV.", "Spin–orbit coupling, which is left out, narrows the least direct gap by 0.09 eV, and may move the onsets by as much.", "The remaining notes are on the crystal's structure and ground state.", "The crystal's relaxation moved far from the starting structure."]}, "run_times": {"this_property": ["HSE06 single point with band energies (12 atoms, 3×3×3 k-mesh, bands at 10 k-points): 15 s on 16 vCPUs (Intel Xeon).", "r²SCAN single point with independent-particle optics (12 atoms, 80 k-points, 102 bands, k·p interpolation between the k-points): 2.3 min on 4 vCPUs (Intel Xeon).", "r²SCAN single point with independent-particle optics (12 atoms, 80 k-points, 1 k-point for the optics, 26 empty bands): 38 s on 4 vCPUs (Intel Xeon).", "Together these used 16 vCPU-minutes."]}}